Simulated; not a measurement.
{"formula": "Ca4Pu3ZrN8", "space_group": "R-3m", "property": "relaxed structure and formation energy", "method": {"name": "r²SCAN", "program": "dft", "known_error": "On compounds of Pa to Cm in our tests, with or without rVV10, it missed over 50 measured formation enthalpies by 0.07 to 0.08 eV per atom and 147 volumes by 2.2% on average."}, "notes": ["A learned potential took the relaxation's first steps, and DFT finished it. No distortion of lower symmetry was looked for, except any that an order of spins or orbitals brings, so the crystal may be unstable against one.", "In our tests the cohesive energies of 22 transition metals missed by 0.4 eV per atom on average, and a compound carries its elements' errors in proportion.", "In our tests the cohesive energies of Th to Cm missed by up to 1 eV per atom.", "The density takes Pu's mass number as 244.", "A label such as Ca1 counts that element's sites, in the structure's order.", "A partly filled 5f shell has several states in r²SCAN, and a calculation can end in one that is up to 0.1 eV per atom above the lowest, with another gap and another ranking of the magnetic orders.", "The moments on plutonium are the spins alone, without the orbital moment, which opposes the spin and is usually as large or larger. The real moments on plutonium, and their order, may be quite different, or they may vanish.", "Plutonium has no stable isotope, so this crystal is radioactive.", "r²SCAN can choose the wrong magnetic order, or give one to a crystal that really has none."], "caution": "Some of these results are doubtful; see the notes after them.", "structure": {"cell": {"a": 6.909, "c": 16.977}, "sites": [["Ca", "3a", 0, 0, 0], ["Ca", "9e", 0.5, 0, 0], ["Pu", "9d", 0.5, 0, 0.5], ["Zr", "3b", 0, 0, 0.5], ["N", "6c", 0, 0, 0.2397], ["N", "18h", 0.1623, 0.8377, 0.5726]], "relaxed_in": "r²SCAN", "before_relaxation": {"source": "a calculated one from the Alexandria database", "space_group": "R-3m", "cell": {"a": 6.908, "c": 16.949}, "sites": [["Ca", "3a", 0, 0, 0], ["Ca", "9e", 0.5, 0, 0], ["Pu", "9d", 0.5, 0, 0.5], ["Zr", "3b", 0, 0, 0.5], ["N", "6c", 0, 0, 0.238], ["N", "18h", 0.1646, 0.8354, 0.5714]]}}, "values": {"formation_energy_eV_per_atom": -1.529, "cohesive_energy_eV_per_atom": 5.41, "band_gap_eV": 0.23, "density_g_per_cm3": 7.78, "volume_Å3_per_atom": 14.62, "magnetic_order": "ferromagnetic", "kind_of_order_is_decided_in_this_method": true, "net_moment_μB_per_formula_unit": 12.0, "dimensions_of_bonding": 3, "is_polar": false, "nearest_neighbours_Å": {"Zr–N": 2.3, "Pu–N": 2.35, "Ca–N": 2.54}, "neighbours": {"Ca1": "6 N at 2.60 Å [CaN₆ octahedron, angles 86 to 94°]", "Ca2": "6 N (4 at 2.54 and 2 at 2.55 Å) [CaN₆ octahedron, angles 83 to 97°]", "Pu": "6 N (2 at 2.35 and 4 at 2.37 Å), 4 Pu at 3.45 Å, 2 Zr at 3.45 Å and 6 Ca at 3.46 Å [PuN₆ octahedron, angles 83 to 97°]", "Zr": "6 N at 2.30 Å, 6 Pu at 3.45 Å and 6 Ca at 3.46 Å [ZrN₆ octahedron, angles 86 to 94°]", "N1": "3 Pu at 2.35 Å and 3 Ca at 2.55 Å", "N2": "1 Zr at 2.30 Å, 2 Pu at 2.37 Å and 3 Ca (2 at 2.54 and 1 at 2.60 Å)"}, "shortest_distances_of_other_pairs_Å": {"Ca–Ca": 3.45}}, "notes_on_the_results": {"notes": ["Through its 6 N, Ca1 shares edges with 6 Ca and 6 Pu, and corners with 6 Zr. Through its 6 N, Ca2 shares edges with 6 Ca, 4 Pu and 2 Zr, and corners with 6 Pu. Through its 6 N, Pu shares edges with 6 Ca, 4 Pu and 2 Zr, and corners with 6 Ca. Through its 6 N, Zr shares edges with 6 Ca and 6 Pu, and corners with 6 Ca.", "The formation energy is relative to fcc Ca, distorted δ-Pu (not its usual form, antiferromagnetic in r²SCAN, unlike the real metal), ω-Zr (lower in r²SCAN than its usual form) and N₂ molecules.", "No energy above the hull was calculated in this method.", "An order of the f orbitals shifts atoms by up to 0.02 Å, which is averaged out in the structure that is given.", "Whether the band gap is direct is left open, since the calculated cell is nearly 4 copies of a smaller one, whose bands it folds together. r²SCAN puts the filled 5f levels of plutonium too high and the empty ones too low, so the real gap may be much wider than r²SCAN's. Spin–orbit coupling, which is left out, splits the 5f bands of plutonium, and may change the band gap markedly.", "The f electrons can settle in several states here, and a plain start needn't reach the lowest. So after a first relaxation and search of the magnetic orders, the DFT code searched for it, on coarse settings and with no symmetry imposed. The r²SCAN structure and order were then found again, starting from that search's orbitals, which may have less symmetry than the structure that is given. A lower state may still exist, as in a larger cell. Each search of the orbitals was also tried with a negligible U, of 10⁻⁶ eV, which can change where it ends. The crystal isn't compared with competing phases, since their orbitals weren't searched in that way. The ground state wasn't run with spin–orbit coupling, since such a run can't be started from chosen orbitals here."]}, "run_times": {"relaxation_and_ground_state": ["The learned potential PET-OMat, first guess at the structure, which DFT may not use (16 atoms): 9 s on 4 vCPUs (AMD EPYC).", "r²SCAN single point, 14 runs (spin-polarised): from 34 s (16 atoms, 50 k-points) to 30 min (64 atoms, 16 k-points, light settings) on 4 vCPUs, summing to 83 min.", "r²SCAN single point, 10 runs (spin-polarised): from 15 s (16 atoms, 6×6×6 k-mesh, light settings) to 10 min (32 atoms, 108 k-points, light settings) on 16 vCPUs, summing to 30 min.", "r²SCAN single point (16 atoms, 108 k-points, spin-polarised): 4.8 min on 8 vCPUs (Intel Xeon).", "r²SCAN relaxation, 2 runs (spin-polarised): 2.6 min (16 atoms, 6×6×6 k-mesh, 8 steps) and 4.0 min (32 atoms, 108 k-points, 2 steps) on 16 vCPUs (Intel Xeon).", "r²SCAN relaxation, 2 runs (16 atoms, spin-polarised): 4.4 min (6×6×6 k-mesh, 2 steps) and 16 min (98 k-points, 8 steps) on 4 vCPUs (Intel Xeon).", "r²SCAN search for the lowest filling of the orbitals, 2 runs (16 atoms, 16 k-points, spin-polarised, light settings): 2.3 to 2.8 min each on 8 vCPUs (Intel Xeon).", "r²SCAN search for the lowest filling of the orbitals, 4 runs (16 k-points, spin-polarised, light settings): from 2.3 min (16 atoms) to 13 min (32 atoms) on 4 vCPUs (Intel Xeon), summing to 26 min.", "r²SCAN single point with band energies, 2 runs (16 atoms, 6×6×6 k-mesh, spin-polarised): 2.4 min (bands at 90 k-points) and 2.6 min (bands at 3 k-points) on 4 vCPUs (Intel Xeon).", "Together these used 20 vCPU-hours."]}}